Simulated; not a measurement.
{"formula": "Cu2CdGeTe0.4Se3.6", "space_group": "I-42m", "property": "random alloy", "of": {"alloy": "Cu2CdGe(Te1-xSex)4", "x": 0.9}, "method": {"name": "r²SCAN+rVV10 on a special quasirandom cell of 80 atoms, at 0 K and without the entropy of mixing; the gap is HSE06's without spin–orbit coupling, self-consistent on one k-point, plus what a dense mesh adds in the end members, and with degenerate band edges averaged", "program": "The DFT code, and icet 4.0 for the arrangement", "known_error": "In our tests on 80 compounds of Cu or Ag, HSE06 missed the measured gap by 0.35 eV on average, and was usually too narrow."}, "notes": ["The cell holds only 4 Te atoms, so it is a rough stand-in for a random alloy, above all for the bowing.", "The distances are means over each shared site's 4 nearest atoms.", "The formation energy is relative to fcc Cu, hcp Cd, diamond Ge, trigonal Se and trigonal Te.", "Coordinates of k are in the reciprocal axes of the conventional cell."], "structure": {"cell": {"a": 5.79, "c": 11.104}, "sites": [["Cu", "4d", 0, 0.5, 0.25], ["Cd", "2a", 0, 0, 0], ["Ge", "2b", 0, 0, 0.5], [{"Te": 0.1, "Se": 0.9}, "8i", 0.2315, 0.2315, 0.3642]], "relaxed_in": "r²SCAN+rVV10", "starting_structure": "one between the relaxed Cu2CdGeTe4 and Cu2CdGeSe4, both begun in the structure of Cu2CdGeTe4, which is a calculated one from the Materials Project"}, "values": {"band_gap_eV": 0.83, "band_gap_with_spin_orbit_eV": 0.77, "gap_type": "direct", "valence_top_at": "Γ", "conduction_bottom_at": "Γ", "gaps_to_the_conduction_edge_at_other_points_eV": {"zone-boundary point k = (0.5, 0.5, 0)": 1.23}, "bowing_at_this_x_eV": 0.38, "end_members_gaps_in_this_structure_eV": {"Cu2CdGeTe4": 0.68, "Cu2CdGeSe4": 0.88}, "mixing_energy_meV_per_atom": 5.7, "interaction_parameter_eV_per_shared_site": 0.126, "formation_energy_eV_per_atom": -0.375, "density_g_per_cm3": 5.78, "volume_Å3_per_atom": 23.26, "volume_above_vegards_law_percent": 0.0, "mean_nearest_neighbour_distances_Å": {"Cu–Te": 2.53, "Cu–Se": 2.4, "Cd–Te": 2.79, "Cd–Se": 2.65, "Ge–Te": 2.58, "Ge–Se": 2.41}}, "ground_state": {"method": "r²SCAN+rVV10", "program": "dft", "energy_above_hull_meV_per_atom": 10}, "notes_on_the_results": {"notes": ["The gap with spin–orbit coupling is HSE06's, less the 0.06 eV that the coupling takes from r²SCAN+rVV10's gap in this cell.", "The bowing is of the gap at Γ, which is 0.74 eV in Cu2CdGeTe4 and 0.88 in Cu2CdGeSe4.", "Among measured and predicted phases the hull is of Cu5Ge2Se7 (C2), CdSe (P6_3mc), GeTe (R-3m) and Cu3GeTe4 (I-42m), and lies 4 meV per atom below the end members in this structure, from which the mixing energy is taken.", "The structure is the supercell's average, in Cu2CdGeTe4's symmetry, and the atoms lie up to 0.24 Å from its sites. A learned potential took the relaxation's first steps, and DFT finished it."]}, "run_times": {"this_property": ["r²SCAN+rVV10 single point, 6 runs (8 atoms): from 6 s (36 k-points, spin-polarised) to 19 s (200 k-points) on 4 vCPUs, summing to 72 s.", "r²SCAN+rVV10 relaxation (8 atoms, 75 k-points, 5 steps): 19 s on 4 vCPUs (Intel Xeon).", "r²SCAN+rVV10 single point with band energies, 4 runs (8 atoms, 5×5×5 k-mesh): from 13 s (bands at 7 k-points) to 24 s (bands at 70 k-points) on 4 vCPUs, summing to 72 s.", "r²SCAN+rVV10+SOC single point with band energies (8 atoms, 75 k-points, bands at 9 k-points): 59 s on 4 vCPUs (Intel Xeon Platinum 8488C).", "r²SCAN+rVV10+SOC single point with density of states (8 atoms, 75 k-points, 600-point k-mesh for the density of states): 3.8 min on 4 vCPUs (Intel Xeon 6975P-C).", "The learned potential PET-MAD, first guess at the structure, which DFT may not use (8 atoms): 10 s on 4 vCPUs (AMD EPYC).", "r²SCAN+rVV10 single point, 7 runs (8 atoms): from 17 s (75 k-points, spin-polarised, light settings) to 43 s (200 k-points) on 4 vCPUs (Intel Xeon), summing to 3.1 min.", "r²SCAN+rVV10 relaxation (8 atoms, 5×5×5 k-mesh, 5 steps): 44 s on 4 vCPUs (Intel Xeon).", "r²SCAN+rVV10 relaxation (80 atoms, 2×2×2 k-mesh, 4 steps): 1.8 min on 16 vCPUs (Intel Xeon).", "r²SCAN+rVV10 single point with band energies, 5 runs (8 atoms): from 8 s (10 k-points, bands at 2 k-points) to 38 s (147 k-points, bands at 70 k-points) on 4 vCPUs (Intel Xeon), summing to 92 s.", "r²SCAN+rVV10 single point with band energies (80 atoms, 1 k-point, bands at 2 k-points): 21 s on 16 vCPUs (AMD EPYC).", "The learned potential PET-MAD, relaxations of the shaken end members, with the choice of their supercell (80 atoms): 49 s on 4 vCPUs (AMD EPYC).", "HSE06 single point with band energies, 4 runs (8 atoms, bands at 2 k-points): from 12 s (10 k-points) to 33 s (75 k-points) on 16 vCPUs, summing to 74 s.", "icet and the learned potential PET-MAD, search for a special quasirandom structure, and its relaxation to start DFT from (80 atoms): 41 s on 4 vCPUs (AMD EPYC).", "r²SCAN+rVV10+SOC single point with band energies, 2 runs (8 atoms, 10 k-points, bands at 2 k-points): 20 to 25 s each on 4 vCPUs (Intel Xeon).", "r²SCAN+rVV10+SOC single point with band energies (80 atoms, 1 k-point, bands at 1 k-point): 3.2 min on 16 vCPUs (Intel Xeon).", "HSE06 single point with unfolded bands (80 atoms, 1 k-point, bands at 2 k-points): 30 min on 32 vCPUs (Intel Xeon).", "Together these used 19 vCPU-hours.", "Of these, the runs added for a random alloy's supercell (methods run: r²SCAN+rVV10, a learned potential, HSE06, r²SCAN+rVV10+SOC) used 18 vCPU-hours.", "A calculation may also rest on runs that weren't added for it.", "Its runs, timed or not, include those on its pure end members."]}}